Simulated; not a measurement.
{"series": "Capture at the levels of Li_Zn–Li_Zn in crystalline InGaZnO₄, with Ga and Zn ordered in rows", "what_changes": "the charge", "about": "These values are gathered from the members' own records, and the series may have further members that aren't given here. A pair of members is compared in the methods that have both. The methods disagree on it if two put it in opposite orders, each by more than any stated margin, and it's otherwise too close to tell if one is within that margin. Signs are counted likewise. A percentage is null where the mean size is within the margin. Agreement between methods doesn't show that they're right.", "quantities": [{"quantity": "the level above the valence band, in eV", "methods_and_checks": ["DFT, in supercells of 120 to 224 sites, with the screened hybrid HSE06, r²SCAN with 1/ε∞ of exact exchange (DD-r²SCAN), the middle-range hybrid HISS and plain r²SCAN. Each has its own band edges and its own curves, along the line between the two charges' minima. A small v is a vacancy. HSE06's levels passed their lab check, missing 55 measured ones, mostly in Si, Ge and GaN, by 0.13 eV on average (10% of the gap), while HISS's and r²SCAN's failed it. HSE06's differences within a host missed by 0.14 eV, nearly their own mean size, its only three in oxides were about 0.4 eV too shallow, and no gate oxide or silicon nitride was checked."], "members": [{"member": "(+1/0)", "note": "Its own record has further notes.", "HSE06": 0.42, "DD-r²SCAN": 1.09, "HISS": 0.98}, {"member": "(-1/-2)", "note": "Its own record has further notes.", "HSE06": 1.25, "DD-r²SCAN": 1.94, "HISS": 1.84, "r²SCAN": 0.37}], "agreement": {"margin": 0.03, "all methods": {"on_each_member's_sign": {"disagree": 0}, "on_each_pair's_order": {"disagree": 0}}, "DD-r²SCAN against HSE06": {"on_each_member's_sign": {"disagree": 0}, "on_each_pair's_order": {"disagree": 0}, "mean_difference": 0.68, "mean_absolute_difference_as_percent_of_the_mean_size": 81.4, "mean_absolute_difference_in_changes_between_members_as_percent_of_their_mean_size": 2.4}, "HISS against HSE06": {"on_each_member's_sign": {"disagree": 0}, "on_each_pair's_order": {"disagree": 0}, "mean_difference": 0.575, "mean_absolute_difference_as_percent_of_the_mean_size": 68.9, "mean_absolute_difference_in_changes_between_members_as_percent_of_their_mean_size": 3.6}}}, {"quantity": "the mean of the two charges' relaxation energies, in eV", "methods_and_checks": ["DFT, in supercells of 120 to 224 sites, with the screened hybrid HSE06, r²SCAN with 1/ε∞ of exact exchange (DD-r²SCAN), the middle-range hybrid HISS and plain r²SCAN. Each has its own band edges and its own curves, along the line between the two charges' minima. A small v is a vacancy. These missed their lab check: 20 in HSE06, mostly in GaN, were too large by 0.17 eV on average (53% of their mean), as an offset and not a factor, though changes within a host were good to 28%."], "members": [{"member": "(+1/0)", "note": "Its own record has further notes. HSE06's, DD-r²SCAN's and HISS's rest on an extended curve.", "HSE06": 1.21, "DD-r²SCAN": 1.38, "HISS": 1.49}, {"member": "(-1/-2)", "note": "Its own record has further notes. HSE06's, DD-r²SCAN's and r²SCAN's rest on an extended curve.", "HSE06": 1.47, "DD-r²SCAN": 1.66, "HISS": 1.71}]}, {"quantity": "the classical barrier to capturing an electron, in eV, where the level is in the gap and the curves give one under 2.5", "methods_and_checks": ["DFT, in supercells of 120 to 224 sites, with the screened hybrid HSE06, r²SCAN with 1/ε∞ of exact exchange (DD-r²SCAN), the middle-range hybrid HISS and plain r²SCAN. Each has its own band edges and its own curves, along the line between the two charges' minima. A small v is a vacancy. These missed their lab check: half of 16 in HSE06 were 0.12 to 2.3 eV where the measured activation energy is under 0.09, so a high one doesn't show that the real capture is slow."], "members": [{"member": "(+1/0)", "note": "Its own record has further notes."}, {"member": "(-1/-2)", "note": "Its own record has further notes.", "HSE06": 0.01, "DD-r²SCAN": 0.05, "HISS": 0.04, "r²SCAN": 0.0}]}, {"quantity": "the classical barrier to capturing a hole, in eV, where the level is in the gap and the curves give one under 2.5", "methods_and_checks": ["DFT, in supercells of 120 to 224 sites, with the screened hybrid HSE06, r²SCAN with 1/ε∞ of exact exchange (DD-r²SCAN), the middle-range hybrid HISS and plain r²SCAN. Each has its own band edges and its own curves, along the line between the two charges' minima. A small v is a vacancy. These missed their lab check: half of 16 in HSE06 were 0.12 to 2.3 eV where the measured activation energy is under 0.09, so a high one doesn't show that the real capture is slow."], "members": [{"member": "(+1/0)", "note": "Its own record has further notes. HSE06's, DD-r²SCAN's and HISS's rest on an extended curve.", "DD-r²SCAN": 0.02, "HISS": 0.06}, {"member": "(-1/-2)", "note": "Its own record has further notes. HSE06's, DD-r²SCAN's, HISS's and r²SCAN's rest on an extended curve.", "HSE06": 0.0, "DD-r²SCAN": 0.03, "HISS": 0.0}]}]}